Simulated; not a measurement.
{"material": "amorphous La₅₃Al₄₁Zr₆ oxide", "nominal_atomic_percent": {"Al": 16.21, "La": 20.95, "O": 60.47, "Zr": 2.37}, "how_its_cells_were_made": "The learned potential PET-MAD-S 1.6 cooled 6 melts of about 100 atoms (starting temperature 3200 to 4200 K) at 71 to 92 K/ps, with its pressure corrected to DFT's, to 45% of their starting temperature, and then to 300 K in a few ps. VASP, in r²SCAN+rVV10 without spin, then relaxed each glass's atoms and volume at 0 K. Springs kept the hot anions from pairing. So fast a quench leaves more disorder than a real glass has, and the composition may really crystallise or unmix.", "cell": "Number 1 of 6. One cell's values scatter about the glass's.", "atoms_in_the_cell": {"Al": 17, "La": 21, "O": 61, "Zr": 2}, "structure": {"method": "A learned potential's quench, last relaxed in r²SCAN+rVV10 by our DFT code.", "cubic_cell_side_angstrom": 11.325, "positions_angstrom": {"Al": [[8.15, 0.32, 4.77], [0.49, 3.12, 3.63], [8.11, 2.52, 9.88], [5.91, 2.0, 6.15], [7.23, 9.81, 2.55], [1.9, 9.01, 6.09], [8.38, 6.83, 2.84], [5.07, 8.34, 6.44], [3.59, 7.04, 4.18], [9.84, 4.52, 2.9], [5.47, 3.05, 8.61], [2.21, 2.67, 8.41], [3.81, 9.56, 10.94], [2.67, 7.92, 8.65], [8.49, 5.02, 8.61], [7.44, 2.68, 3.36], [10.57, 10.06, 6.64]], "La": [[9.57, 1.11, 1.09], [10.81, 7.18, 8.34], [4.43, 10.51, 3.92], [4.28, 11.04, 8.03], [7.27, 4.87, 0.43], [11.15, 4.03, 11.0], [4.35, 3.51, 2.79], [8.17, 8.42, 5.59], [3.34, 4.93, 10.83], [6.91, 5.14, 5.45], [1.45, 7.8, 0.95], [9.11, 8.81, 0.21], [10.75, 3.62, 6.86], [11.2, 9.99, 3.54], [2.89, 5.32, 6.84], [0.69, 10.85, 9.74], [2.04, 1.15, 5.51], [6.27, 7.73, 9.33], [2.2, 1.01, 1.47], [5.97, 0.92, 0.45], [8.02, 11.01, 8.22]], "O": [[5.82, 1.4, 8.07], [2.25, 0.93, 8.37], [0.51, 5.72, 6.51], [2.01, 3.19, 6.72], [0.78, 3.48, 8.99], [11.26, 2.23, 5.03], [8.94, 5.5, 6.99], [9.48, 10.65, 5.32], [8.24, 0.84, 10.24], [4.3, 7.84, 11.12], [4.11, 7.5, 7.71], [5.61, 9.31, 2.11], [3.75, 3.48, 8.87], [9.21, 6.58, 4.38], [9.77, 5.6, 9.7], [4.52, 0.91, 2.28], [2.03, 11.01, 3.51], [7.49, 1.15, 6.11], [7.75, 10.81, 1.23], [10.51, 11.19, 8.03], [8.5, 8.58, 2.7], [3.32, 2.95, 0.7], [10.74, 3.11, 2.19], [3.96, 5.39, 4.71], [6.66, 2.92, 1.81], [6.39, 2.99, 10.14], [4.84, 8.15, 4.69], [9.28, 5.74, 1.75], [6.98, 5.53, 9.33], [5.02, 10.68, 10.4], [5.01, 5.3, 1.09], [2.51, 10.07, 0.65], [1.33, 8.49, 7.65], [0.29, 7.77, 2.95], [8.94, 3.21, 11.27], [1.39, 5.55, 0.53], [10.69, 10.4, 1.35], [8.77, 3.25, 8.46], [3.42, 7.29, 2.46], [2.14, 2.64, 3.4], [6.1, 9.58, 7.3], [5.78, 3.68, 6.98], [0.85, 10.43, 5.89], [7.02, 10.38, 4.2], [9.32, 8.97, 7.47], [8.47, 1.27, 3.35], [8.47, 4.01, 3.83], [11.2, 8.52, 10.4], [2.15, 6.34, 9.12], [10.81, 8.41, 5.6], [11.29, 4.8, 3.93], [7.04, 7.29, 0.38], [6.48, 7.13, 6.54], [3.51, 9.7, 6.2], [7.88, 9.21, 9.75], [4.45, 1.02, 5.71], [2.88, 9.45, 9.44], [2.1, 7.52, 5.09], [0.35, 1.38, 11.2], [6.7, 6.4, 3.03], [6.11, 2.88, 4.5]], "Zr": [[5.34, 7.32, 1.63], [0.01, 6.73, 4.71]]}}, "density": {"method": "The volume that VASP's r²SCAN+rVV10 gave after the learned potential's quench.", "known_error": "It was 4% from the measured density (root mean square) in 45 oxide glasses and dense films.", "g_per_cm3": 5.18}, "thermal_conductivity": {"method": "Calculated by the harmonic theory of Allen and Feldman, in r²SCAN+rVV10 without spin, by our plane-wave PAW DFT code. That relaxed the cell's atoms again at its volume, to 0.003 eV/Å, and found its force constants by perturbation theory, at 500 eV and Γ. They were interpolated to 4×4×4 wavevectors, with the long-ranged forces of the Born charges. A mode's diffusivity sums its couplings to the others by the heat flux, and we gave that sum's delta function a Gaussian's standard deviation of 1 meV, which is four spacings of the lower half of the modes. The modes have Bose–Einstein statistics, and the structure is frozen at every temperature. Anharmonicity, the long free paths of sound waves, any electrons' heat and a film's interfaces are left out.", "known_error": "It usually reads low, and it failed its check on films. For about 55 bulk oxide glasses at room temperature, it gave a median 0.8 of the measured value, and 0.65 to 1.1 for eight in ten. About a quarter of those were measured as diffusivities, which we multiplied by our own heat capacities. For 19 oxide and nitride films the median was 0.8 too, but that range was 0.5 to 1.6, and it predicted the changes between one laboratory's films no better than assuming none. In–Zn and In–Ga–Zn oxides read 0.45 to 0.75, and no oxide of Hf or Zr could be checked. Other temperatures are nearly unchecked, and the cold values can be much lower still, as Si₃N₄'s was at 100 K.", "at_300_k_w_per_m_k": 0.776, "along_x_y_and_z_at_300_k_w_per_m_k": [0.783, 0.789, 0.757], "by_temperature_w_per_m_k": {"100 K": 0.401, "150 K": 0.55, "200 K": 0.654, "250 K": 0.726, "300 K": 0.776, "400 K": 0.838, "500 K": 0.873, "600 K": 0.893}}, "dielectric_response": {"method": "Perturbation theory in r²SCAN+rVV10 by our DFT code, on a shifted 2×2×2 mesh, with the ions' part from the harmonic modes at Γ. One soft mode can dominate that part in a cell.", "known_error": "These weren't themselves checked against measurements. In 356 oxide cells both constants were a median 2% above those of a method in VASP, whose static constant erred by about 25% against measured oxides. That one was 1.6 to 1.8 times too high for five of nine films with much La or Zr, and only 0.4 to 0.6 of the four highest measured constants, those of Nb₂O₅, SrTa₂O₆, LaLuO₃ and a bismuth borate.", "electronic_dielectric_constant": 3.72, "static_dielectric_constant": 21.1, "mean_born_charges_e": {"Al": 2.66, "La": 4.04, "O": -2.3, "Zr": 4.99}}, "run_times": ["r²SCAN+rVV10 relaxation, perturbation theory with a field and Allen–Feldman sums in our DFT code (101 atoms): 572 s on 16 vCPUs (AMD EPYC)."]}